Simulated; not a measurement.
{"material": "amorphous SiO₂/largely crystalline HfO₂ with an oxide layer of 50% In and 50% Nb", "family": "dipole layers between amorphous silica and largely crystalline hafnia", "design": {"dopant": "Nb", "codopant": "In", "share": 50}, "added_cations_1e14_per_cm2": {"In": 3.63, "Nb": 3.63}, "method": "Learned potentials made this structure. NEP89 quenched the two films, and PET-MAD relaxed them, and then, with every mass set to 25 u, melted the middle of the stack at 5000 K, held it at 3200 K for 4.5 ps, cooled it to 1400 K in 9 ps and then to 100 K, and relaxed it. r²SCAN at 500 eV (PAW, Γ point, dipole correction) then relaxed it for up to 12 steps, towards 0.12 eV/Å. Atoms tagged 0 stayed where the potentials put them, and those tagged 2 moved as one body. The undoped stacks' and crystalline oxides' values were calculated beforehand in the DFT code, with the same PAW files. A threshold shift is the vacuum step of a blank, which is the same stack with a layer of HfO₂, less this stack's.", "check_against_measurements": "This method missed its check: for six elements, differences between mean shifts were 0.32 V off, where 0.25 was allowed and predicting no change gives 0.44. That supports a large change's direction, and not its size. The other quantities are unchecked. No measured shift was compared for In. No measured shift was compared for Nb.", "limits": "There is no silicon channel, gate metal or fixed charge, and the layer was put at the interface by hand. The potentials have no explicit long-range electrostatics. PET-MAD's energies favour large dipoles more than r²SCAN's do, so it probably exaggerates differences between layers. The slab's free faces can set its gap. The melt's height is fixed by an assumed volume for each oxide, which the added thickness mostly repeats.", "note": "This is one small glass. Its step scatters from glass to glass by 0.6 to 1.2 V, depending on the layer, so only the mean of many is a prediction. A state's shares are as the DFT code divides it among the atoms, and another division would give other shares.", "zero_of_the_shifts": "The blank only adds HfO₂ to HfO₂, which should shift nothing, yet its vacuum step lies 0.26 ± 0.05 V from that of the stack with no layer, for an unknown cause. So the zero of these shifts is unsure by about that much, and those from the blank were mostly more negative than the measured ones. This layer's mean shift is negative from the blank and positive from the stack with no layer, so the calculation doesn't show which way it moves a threshold.", "threshold_shift_of_all_cells_V": {"mean": -0.036, "standard_error": 0.068, "cells": 126, "mean_from_the_stack_with_no_layer": 0.229}, "r2SCAN": {"vacuum_step_hafnia_less_silica_eV": -0.123, "slab_gap_eV": 2.964, "highest_filled_state_shares": {"O": 0.95, "Si": 0.0, "Hf": 0.05, "In": 0.0, "Nb": 0.0}, "lowest_empty_state_shares": {"O": 0.5, "Si": 0.05, "Hf": 0.02, "In": 0.32, "Nb": 0.11}, "threshold_shift_V": -0.331, "largest_force_left_eV_per_angstrom": 0.08, "dopants": {"In": {"effective_coordination_number": 5.05, "oxygen_bond_angstrom": 2.154, "share_of_its_oxygens_on_Si": 0.5, "share_of_its_oxygens_on_Hf": 0.38}, "Nb": {"effective_coordination_number": 4.65, "oxygen_bond_angstrom": 1.922, "share_of_its_oxygens_on_Si": 0.16, "share_of_its_oxygens_on_Hf": 0.63}}, "Si_O_Si_bridges": 41, "oxygens_on_one_Si": 14, "O_O_bonds": 0}, "structure_from_the_learned_potentials": {"cell_angstrom": [10.5, 10.5, 30.0], "elements": "O O Si Si Si O O O Si O O Si O O Si O Si O Si Si O O O O O Si O Si O O O O Si O Si Si O O Si O O O O Si O O O O O O Si O O Si O O O O O O Si O Si O Si Si O O O Si Si O O O O O O O Hf O O Hf O Hf O Hf Hf O Hf O Hf Hf O O Hf O O O Hf O O O O O O Hf O O Hf O O Hf O O Hf O Hf O Hf O Hf Hf Hf O Hf O Hf O O O Hf O O O O O O O O O Hf O O Hf O O O O In O O O Nb O In O O O Nb O Nb O O In Nb In O O", "tags": "111000111001100110111010000111100000001000100111101011110011111010111000221111211121221112211211222122211221112111112111122122111212121122111112111111111111111111111111", "positions_angstrom": [[1.821, 10.434, 10.862], [9.565, 0.671, 10.884], [1.029, 6.966, 11.299], [5.177, 0.056, 7.176], [10.236, 8.836, 7.562], [8.065, 0.122, 8.876], [6.431, 4.802, 13.891], [0.57, 8.462, 11.95], [6.029, 0.969, 13.01], [1.141, 4.42, 7.956], [4.697, 5.555, 5.996], [10.151, 2.132, 11.226], [7.349, 0.807, 13.933], [2.021, 5.082, 5.591], [1.091, 3.98, 6.39], [2.727, 7.998, 11.211], [3.58, 10.382, 14.462], [6.965, 6.523, 7.139], [9.034, 9.964, 9.997], [4.831, 5.018, 9.788], [1.225, 6.412, 9.782], [5.476, 10.496, 8.739], [8.08, 6.767, 9.516], [4.266, 1.364, 6.777], [8.49, 2.088, 7.147], [3.159, 6.142, 6.122], [2.283, 10.496, 5.806], [5.099, 0.199, 10.306], [9.047, 3.295, 11.071], [1.1, 2.313, 10.422], [4.816, 6.644, 10.117], [9.384, 10.019, 6.766], [2.674, 8.983, 6.32], [4.204, 9.258, 6.897], [2.622, 1.268, 6.79], [8.585, 3.684, 6.803], [8.774, 4.814, 7.983], [2.877, 6.382, 7.709], [2.242, 1.211, 9.966], [6.706, 0.15, 6.57], [2.934, 7.616, 5.438], [1.292, 8.655, 7.151], [2.486, 9.694, 13.421], [8.154, 0.487, 7.298], [1.854, 2.555, 6.211], [8.366, 8.838, 10.991], [3.228, 4.656, 9.624], [4.909, 10.448, 13.53], [5.619, 4.213, 10.926], [9.471, 7.399, 7.37], [5.404, 3.616, 14.424], [7.084, 4.106, 6.212], [4.877, 9.191, 10.892], [7.892, 0.828, 15.483], [6.205, 0.796, 11.389], [7.371, 6.423, 11.902], [10.009, 3.853, 5.957], [5.543, 4.683, 8.36], [4.61, 7.156, 12.757], [9.855, 6.495, 11.474], [8.454, 7.217, 10.997], [8.998, 4.432, 13.887], [1.948, 9.3, 11.959], [2.164, 1.002, 8.349], [4.366, 7.692, 11.249], [2.068, 5.464, 8.772], [0.836, 2.106, 15.738], [3.842, 1.272, 10.348], [5.606, 2.522, 13.248], [8.352, 6.4, 8.002], [6.032, 5.204, 6.886], [10.206, 9.215, 9.143], [9.227, 3.281, 22.918], [1.721, 10.142, 22.299], [1.754, 10.304, 18.883], [1.867, 1.678, 20.744], [7.017, 6.319, 19.287], [1.801, 6.9, 18.485], [3.164, 8.542, 22.747], [2.002, 4.885, 20.548], [7.59, 4.296, 20.941], [7.732, 10.085, 18.703], [9.806, 8.626, 24.562], [5.622, 3.579, 21.439], [1.752, 1.547, 24.224], [2.933, 1.506, 22.561], [7.887, 4.462, 15.798], [7.251, 6.914, 21.982], [3.192, 1.238, 19.279], [3.981, 3.324, 22.714], [8.538, 1.363, 22.713], [0.234, 10.316, 20.489], [7.671, 3.897, 17.83], [6.662, 4.698, 23.458], [5.694, 0.088, 21.494], [1.187, 6.735, 15.182], [9.618, 6.976, 22.676], [7.064, 7.689, 24.489], [5.789, 6.562, 23.537], [2.201, 4.694, 16.637], [9.732, 10.117, 22.422], [1.357, 3.498, 22.424], [1.833, 8.594, 24.378], [6.698, 1.921, 22.024], [9.888, 7.626, 16.712], [0.478, 6.868, 24.137], [1.575, 6.758, 22.439], [4.407, 1.707, 20.954], [0.793, 6.471, 20.359], [4.905, 5.589, 21.639], [1.744, 4.973, 24.447], [10.153, 2.378, 17.448], [6.409, 8.524, 15.007], [6.574, 1.074, 19.379], [2.707, 2.802, 16.332], [8.644, 7.46, 14.11], [8.572, 5.186, 22.678], [4.478, 6.661, 15.586], [0.567, 3.277, 20.56], [3.209, 1.318, 15.001], [2.794, 8.566, 19.2], [2.875, 5.118, 22.738], [0.364, 3.33, 24.118], [9.789, 1.655, 21.027], [8.234, 8.485, 23.084], [9.748, 1.365, 24.406], [5.632, 7.33, 20.486], [9.884, 5.057, 21.016], [5.428, 3.618, 19.461], [7.231, 10.279, 23.082], [6.106, 2.478, 18.015], [9.768, 5.156, 24.459], [9.91, 4.425, 16.352], [5.248, 8.334, 22.3], [1.09, 8.439, 20.462], [3.488, 7.628, 20.807], [3.794, 6.709, 23.799], [4.16, 10.466, 22.985], [4.146, 2.012, 17.602], [9.158, 9.382, 19.87], [0.708, 6.002, 17.049], [4.093, 10.045, 19.893], [9.332, 0.822, 18.185], [0.54, 10.215, 24.012], [8.825, 10.011, 15.619], [3.876, 3.984, 14.688], [1.276, 4.175, 14.086], [1.593, 6.097, 12.551], [2.861, 5.796, 14.408], [6.909, 0.846, 16.769], [3.881, 9.4, 15.776], [9.877, 3.576, 18.989], [5.132, 8.128, 16.445], [7.433, 6.286, 16.113], [10.275, 6.266, 13.698], [9.862, 6.141, 18.82], [6.578, 9.143, 20.274], [6.114, 3.288, 15.862], [10.43, 3.071, 14.334], [8.784, 2.236, 15.594], [8.336, 5.038, 19.357], [0.001, 1.982, 12.832], [4.605, 7.87, 18.287], [7.422, 4.259, 11.865], [8.374, 8.159, 15.926], [6.451, 6.951, 13.704], [7.068, 8.639, 17.387], [1.618, 2.386, 18.148]]}, "structure_after_r2SCAN": {"cell_angstrom": [10.5, 10.5, 30.0], "elements": "O O Si Si Si O O O Si O O Si O O Si O Si O Si Si O O O O O Si O Si O O O O Si O Si Si O O Si O O O O Si O O O O O O Si O O Si O O O O O O Si O Si O Si Si O O O Si Si O O O O O O O Hf O O Hf O Hf O Hf Hf O Hf O Hf Hf O O Hf O O O Hf O O O O O O Hf O O Hf O O Hf O O Hf O Hf O Hf O Hf Hf Hf O Hf O Hf O O O Hf O O O O O O O O O Hf O O Hf O O O O In O O O Nb O In O O O Nb O Nb O O In Nb In O O", "tags": "111000111001100110111010000111100000001000100111101011110011111010111000221111211121221112211211222122211221112111112111122122111212121122111112111111111111111111111111", "positions_angstrom": [[1.8, 10.45, 10.828], [9.59, 0.687, 10.843], [0.984, 6.984, 11.244], [5.177, 0.056, 7.176], [10.236, 8.836, 7.562], [8.065, 0.122, 8.876], [6.358, 4.743, 13.751], [0.511, 8.479, 11.897], [5.932, 0.969, 12.934], [1.141, 4.42, 7.956], [4.697, 5.555, 5.996], [10.13, 2.171, 11.148], [7.261, 0.865, 13.839], [2.021, 5.082, 5.591], [1.091, 3.98, 6.39], [2.655, 8.004, 11.162], [3.497, 10.427, 14.385], [6.965, 6.523, 7.139], [9.036, 9.973, 9.99], [4.815, 5.032, 9.776], [1.195, 6.422, 9.734], [5.476, 10.496, 8.739], [8.026, 6.801, 9.492], [4.266, 1.364, 6.777], [8.49, 2.088, 7.147], [3.159, 6.142, 6.122], [2.283, 10.496, 5.806], [5.061, 0.202, 10.284], [9.027, 3.317, 10.924], [1.099, 2.346, 10.385], [4.76, 6.664, 10.054], [9.384, 10.019, 6.766], [2.674, 8.983, 6.32], [4.204, 9.258, 6.897], [2.622, 1.268, 6.79], [8.585, 3.684, 6.803], [8.774, 4.814, 7.983], [2.877, 6.382, 7.709], [2.232, 1.236, 9.958], [6.706, 0.15, 6.57], [2.934, 7.616, 5.438], [1.292, 8.655, 7.151], [2.392, 9.707, 13.387], [8.154, 0.487, 7.298], [1.854, 2.555, 6.211], [8.329, 8.875, 10.972], [3.213, 4.649, 9.624], [4.817, 10.437, 13.439], [5.615, 4.251, 10.912], [9.471, 7.399, 7.37], [5.296, 3.599, 14.293], [7.084, 4.106, 6.212], [4.792, 9.2, 10.851], [7.796, 0.888, 15.382], [6.186, 0.772, 11.334], [7.311, 6.466, 11.873], [10.009, 3.853, 5.957], [5.543, 4.683, 8.36], [4.529, 7.141, 12.686], [9.803, 6.52, 11.394], [8.395, 7.256, 10.976], [8.934, 4.499, 13.718], [1.888, 9.312, 11.918], [2.164, 1.002, 8.349], [4.297, 7.697, 11.195], [2.068, 5.464, 8.772], [0.741, 2.135, 15.634], [3.826, 1.294, 10.336], [5.409, 2.483, 13.144], [8.352, 6.4, 8.002], [6.032, 5.204, 6.886], [10.206, 9.215, 9.143], [9.071, 3.361, 22.736], [1.565, 10.222, 22.117], [1.61, 10.387, 18.682], [1.706, 1.743, 20.572], [6.898, 6.406, 19.113], [1.673, 6.964, 18.333], [3.008, 8.622, 22.565], [1.843, 4.963, 20.353], [7.441, 4.364, 20.77], [7.574, 10.139, 18.563], [9.65, 8.706, 24.38], [5.468, 3.653, 21.274], [1.596, 1.627, 24.042], [2.777, 1.585, 22.379], [7.777, 4.481, 15.632], [7.094, 6.998, 21.8], [3.039, 1.316, 19.114], [3.825, 3.404, 22.531], [8.382, 1.443, 22.531], [0.071, 10.395, 20.299], [7.539, 3.984, 17.649], [6.506, 4.778, 23.276], [5.539, 0.162, 21.333], [1.093, 6.81, 15.09], [9.462, 7.056, 22.494], [6.908, 7.768, 24.307], [5.633, 6.642, 23.355], [2.125, 4.787, 16.492], [9.576, 10.197, 22.24], [1.2, 3.578, 22.242], [1.677, 8.673, 24.195], [6.538, 2.002, 21.853], [9.754, 7.642, 16.552], [0.322, 6.948, 23.955], [1.419, 6.837, 22.257], [4.253, 1.792, 20.771], [0.65, 6.558, 20.21], [4.755, 5.676, 21.454], [1.588, 5.053, 24.265], [10.032, 2.414, 17.326], [6.315, 8.6, 14.866], [6.447, 1.159, 19.225], [2.597, 2.88, 16.193], [8.603, 7.61, 13.943], [8.415, 5.265, 22.496], [4.433, 6.724, 15.452], [0.423, 3.35, 20.384], [3.125, 1.38, 14.875], [2.646, 8.653, 19.025], [2.719, 5.198, 22.556], [0.208, 3.41, 23.936], [9.636, 1.739, 20.844], [8.078, 8.565, 22.902], [9.592, 1.445, 24.224], [5.469, 7.398, 20.312], [9.728, 5.138, 20.836], [5.288, 3.712, 19.285], [7.075, 10.358, 22.9], [5.974, 2.562, 17.876], [9.612, 5.236, 24.276], [9.814, 4.451, 16.161], [5.092, 8.413, 22.118], [0.938, 8.534, 20.269], [3.314, 7.707, 20.636], [3.638, 6.789, 23.617], [4.003, 10.546, 22.803], [4.022, 2.089, 17.451], [8.983, 9.434, 19.738], [0.59, 6.048, 16.932], [3.929, 10.119, 19.727], [9.226, 0.868, 18.084], [0.384, 10.295, 23.83], [8.754, 10.09, 15.518], [3.796, 4.03, 14.598], [1.257, 4.181, 13.999], [1.528, 6.11, 12.494], [2.782, 5.849, 14.364], [6.798, 0.881, 16.649], [3.792, 9.469, 15.708], [9.726, 3.648, 18.815], [5.066, 8.198, 16.338], [7.306, 6.33, 15.804], [10.191, 6.352, 13.622], [9.731, 6.202, 18.65], [6.406, 9.225, 20.088], [6.027, 3.28, 15.717], [10.368, 3.141, 14.254], [8.684, 2.289, 15.481], [8.192, 5.11, 19.2], [-0.079, 2.05, 12.757], [4.499, 7.924, 18.161], [7.453, 4.311, 11.792], [8.285, 8.249, 15.74], [6.336, 6.909, 13.69], [6.962, 8.667, 17.232], [1.493, 2.504, 18.029]]}, "run_times": ["melt and quench of 2 cells with the learned potential PET-MAD, 64 runs (168 atoms): 4,223 to 6,777 s each on 4 vCPUs (AMD EPYC).", "r²SCAN relaxation, 127 runs (168 atoms): 143 to 1,041 s each on 16 vCPUs (AMD EPYC, Intel Xeon).", "HSE06 single point, 4 runs (168 atoms): 606 to 761 s each on 16 vCPUs (AMD EPYC, Intel Xeon)."]}